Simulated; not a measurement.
{"formula": "NiSe", "space_group": "R3m", "property": "phonon-limited electrical resistivity", "method": {"name": "An attempt at harmonic phonons and their coupling to the electrons by linear response in r²SCAN, without spin–orbit coupling, and then at the Boltzmann equation, whose result our own script scales to the converged plasma energy", "program": "dft", "known_error": "In our tests it gave 0.35 to 1.6 times the measured resistivities of 37 compounds, and typically 0.85 times."}, "notes": ["Spin fluctuations are left out, and if they are strong here they would add to the resistivity.", "The remaining notes are on the crystal's structure and ground state.", "A real form can lie above another if it is made at high pressure or temperature. DFT can also misrank two forms, as r²SCAN puts rutile above anatase, and hcp Co above bcc.", "Without a U, r²SCAN can turn an insulating sulfide or selenide with moments into a metal, as r²SCAN did GaV₄S₈ in our tests, though most such metals had no gap in HSE06 either."], "caution": "Some of these results are doubtful; see the notes after them.", "values": {"resistivity_300K_microohm_cm": null}, "structure": {"cell": {"a": 9.99, "c": 3.344}, "sites": [["Ni", "9b", 0.0849, 0.9151, 0], ["Se", "9b", 0.2204, 0.7796, 0.1456]], "relaxed_in": "r²SCAN", "starting_structure": "a calculated one from the Materials Project"}, "ground_state": {"method": "r²SCAN", "program": "dft", "energy_above_hull_meV_per_atom": 12, "magnetic_order": "antiferromagnetic"}, "notes_on_the_results": {"notes": ["No value is given. The ground state has moments, which a run in PBEsol didn't keep, and this calculation is of the crystal without them.", "The run's numbers follow all the same. They may be far off.", "The DFT code relaxed the crystal again in r²SCAN, where its volume is 1.7% smaller. Linear response gave its harmonic phonons and their coupling to the electrons, on a mesh that stands for a supercell 12 Å wide. The electrons' smearing of 0.4 eV, with which the phonons were calculated, can hide a weak charge-density wave. For the sums over the Fermi surface, the phonons and their coupling were interpolated onto a much denser mesh.", "By the Boltzmann equation, phonons give a perfect crystal 25.8 μΩ cm at 300 K, as the inverse of its mean conductivity. It is 57.3 in the plane of a and b, and 12.3 along c.", "Carriers, in r²SCAN: a plasma energy of 3.65 eV, 0.53 states per eV per atom at the Fermi level, and a root mean square speed of 0.39 × 10⁶ m/s. The plasma energy is a root mean square over directions. It is 2.31 in the plane of a and b, and 5.41 along c.", "Scattering: λ = 0.29, and λ_tr = 0.33 with each collision counted by how much it turns the current. Half of λ_tr comes from phonons under 17.1 meV. The lifetime, by Drude's formula, is 14.2 fs.", "In μΩ cm, the resistivity is 1207 λ_tr over the square of the plasma energy in eV, times 0.95 for how fully 300 K excites the phonons, and times 0.92 for the rest: the current favours the states that scatter least, and the bands change within kT of the Fermi level. With only the temperature and the phonons' excitation changed, as in Ziman's formula, it rises by 0.365% per K at 300 K, and falls to 3.87 μΩ cm at 77 K, where that formula errs high. Half of the resistivity at 77 K comes from phonons under 14.6 meV.", "The mean free path, weighted by the current, is 6.38 nm. A square wire 8 nm wide along c, the best of three directions at right angles, would have 18.4 μΩ cm, if its walls scatter every electron diffusely. Wires in other directions may differ: in our two tests on cubic metals, they gave up to 7% more in NiAl, and about twice as much in ReO₃.", "By Drude's formula, the resistivity is scaled from the plasma energy on the Fermi surface's mesh to the converged one. The mean free path isn't scaled, and its change with the mesh isn't given. With an eighth of the points on the mesh for the Fermi surface, the resistivity comes out 2% lower, and changes by up to 2% along single directions, and the wire's differs by 2%. The density of states on the mesh for the Fermi surface is 5% above the converged one, so λ is probably about as much too high. The figure that is given for the states at the Fermi level is the converged one, and not the mesh's. The phonons' own mesh wasn't refined.", "The remaining notes are on the crystal's structure and ground state.", "The crystal lies 12 meV per atom above another structure of this formula, a measured one (COD 1538817) in space group P6_3/mmc.", "DFT often gives a metal weak moments that the real one lacks, so this one's may not be real."]}, "run_times": {"this_property": ["r²SCAN single point, 2 runs (6 atoms): 7 s (112 k-points) and 21 s (1,024 k-points) on 4 vCPUs (AMD EPYC).", "r²SCAN relaxation (6 atoms, 432 k-points, 6 steps): 21 s on 4 vCPUs (AMD EPYC).", "r²SCAN DFPT electron–phonon coupling with its ground state, Boltzmann resistivity and Eliashberg equations (6 atoms, 432 k-points, 16-point q-mesh, 5,488-point fine k- and q-mesh): 11 min on 60 vCPUs (Intel Xeon).", "Together these used 11 vCPU-hours."]}}